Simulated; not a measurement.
{"material": "amorphous Ge₃₁S₃₆Se₃₃", "family": "infrared chalcogenide glasses", "design": {"base": "Se", "second": "Ge", "second_percent": 31, "third": "S", "third_percent": 36, "fourth": null, "fourth_percent": 0}, "nominal_atomic_percent": {"Ge": 31.0, "S": 36.0, "Se": 33.0}, "method": "One cell of this glass, which learned potentials quenched from the melt and DFT then relaxed. One cell's values scatter about the glass's. The melts were cooled under a load, which was chosen to bring six trial glasses near their measured densities. So fast a quench leaves more disorder than a real glass has, and the composition may really crystallise or unmix. VASP then calculated the cells in r²SCAN+rVV10 at one k-point, without spin. A cell counts as relaxed if no force is over 0.15 eV/Å. A learned potential proposes how the ions follow a strain or a field, and directions in which it slides are pinned. That can leave one cell's modulus a fifth too high. The moduli are Voigt's averages, an upper bound. Neighbours are counted within 0.4 Å of the sum of their covalent radii but not across four-membered rings, and their means are over the atoms. The mean bond length averages each kind of bond's median. The formation energy is from the elements' crystals and molecules, whose runs had their own cutoff and k-meshes, with no correction. The electrons' responses are plain r²SCAN's. The spectrum is of independent electrons on a finer mesh, with the empty bands raised by HSE06's shift. Tauc's line is fitted where α is 100,000 to 400,000 per cm. The index is at 1550 nm, from that spectrum alone. The index leaves out the defects' absorption, below the Tauc gap or under 0.25 eV in r²SCAN. A nearly gapless cell's index can be a fifth from the others'.", "check_against_measurements": {"summary": "Against measurements on chalcogenide films and glasses, this method's mean error, and its root-mean-square error in a change, were: density 3% low and 4% (32 cases, and 1 with no value); Young's modulus 14% low and 20% (32 cases); index 7% high and 11% (18 cases); dielectric constant κ 4% high and 24% (8 cases, and 2 with no value); Tauc gap 22% low and 29% (27 cases). Over amorphous materials of all sorts, they were 1% high and 2% for 50 bond lengths, and 1% high and 13% for 53 coordination numbers. Between like materials the Tauc gap did no better than predicting no change. There were too few cases to judge dielectric constant κ. No formation energy or thermal conductivity was compared.", "properties": {"density": {"bar": "met", "least_change_taken_as_resolved": "10%"}, "Young's modulus": {"bar": "missed, with an error in a change of 20%, against a bar of 13% and 44% for predicting no change", "least_change_taken_as_resolved": "22%"}, "refractive index": {"bar": "missed, with an error in a change of 11%, against a bar of 3.5% and 22% for predicting no change", "least_change_taken_as_resolved": "13%"}, "mean bond length": {"bar": "missed, with an error in a change of 2.7% among films, against a bar of 2% and 22% for predicting no change", "least_change_taken_as_resolved": "4%"}, "mean coordination number": {"bar": "missed, with an error in a change of 13% (15% among films), against a bar of 10% and 69% for predicting no change", "least_change_taken_as_resolved": "17%"}}, "failed": {"Tauc gap, between like materials": "an error in a change of 29%, against a bar of 9% and 24% for predicting no change"}}, "atoms_in_the_cell": {"Ge": 31, "S": 36, "Se": 33}, "density_g_per_cm3": 3.429, "youngs_modulus_gpa": 19.053, "mean_coordination": 2.62, "mean_bond_length_angstrom": 2.298, "formation_energy_ev_per_atom": -0.23, "static_dielectric_constant": 7.333, "refractive_index": 2.28, "tauc_gap_ev": 1.681, "bulk_modulus_gpa": 14.49, "shear_modulus_gpa": 7.437, "electronic_dielectric_constant": 5.189, "hse06_gap_between_levels_at_gamma_ev": 1.953, "failures": [], "structure_from_the_learned_potential": {"cubic_cell_side_angstrom": 14.25, "positions_angstrom": {"Ge": [[6.228, 12.25, 0.66], [12.631, 11.421, 6.321], [5.183, 7.244, 4.2], [12.41, 6.075, 6.565], [0.623, 3.618, 7.091], [2.854, 12.184, 1.664], [6.621, 13.711, 7.545], [13.53, 0.726, 5.467], [12.091, 12.347, 0.49], [13.837, 7.315, 13.599], [7.985, 5.461, 13.93], [3.448, 2.865, 13.194], [11.362, 1.295, 13.914], [0.668, 10.624, 13.621], [9.442, 3.256, 2.028], [3.919, 11.788, 8.42], [3.86, 5.505, 7.28], [4.613, 9.287, 2.18], [8.533, 6.72, 2.9], [10.131, 3.942, 11.814], [0.905, 10.017, 8.086], [7.951, 1.918, 8.335], [2.995, 1.68, 2.245], [4.198, 8.639, 8.96], [9.179, 13.98, 1.768], [1.395, 4.276, 0.452], [11.381, 2.923, 7.131], [10.238, 8.897, 5.254], [11.73, 9.776, 12.573], [11.789, 6.721, 10.454], [6.666, 3.85, 11.122]], "S": [[5.789, 9.4, 4.072], [8.359, 2.578, 11.764], [7.737, 7.296, 0.886], [4.249, 7.087, 2.179], [3.554, 4.785, 0.08], [9.348, 8.769, 3.211], [3.959, 1.139, 0.305], [14.144, 5.06, 5.559], [13.724, 11.021, 1.233], [5.177, 6.633, 8.703], [8.01, 12.131, 2.046], [13.081, 14.116, 13.825], [4.5, 9.995, 7.238], [4.831, 12.865, 2.367], [3.955, 4.014, 4.419], [1.47, 8.538, 13.556], [11.91, 2.201, 5.074], [4.945, 3.806, 6.28], [12.015, 8.341, 0.001], [10.505, 4.914, 6.645], [10.16, 5.398, 13.479], [6.632, 5.821, 12.164], [10.286, 5.144, 9.958], [7.211, 0.209, 9.575], [10.484, 11.364, 13.502], [5.485, 9.429, 10.605], [10.15, 5.161, 2.998], [1.166, 9.374, 5.963], [7.163, 1.285, 6.353], [9.366, 0.313, 13.876], [10.739, 11.072, 5.202], [4.431, 13.588, 7.245], [13.529, 6.104, 11.747], [10.154, 1.651, 8.483], [4.762, 2.38, 3.455], [11.529, 2.707, 1.366]], "Se": [[2.146, 4.597, 8.622], [1.098, 2.918, 12.779], [6.345, 13.472, 13.053], [12.669, 13.616, 7.2], [11.21, 13.023, 2.581], [12.771, 10.134, 8.277], [1.592, 12.213, 8.56], [11.874, 2.38, 11.876], [13.314, 6.742, 8.633], [7.4, 3.533, 0.87], [13.22, 2.897, 8.609], [3.206, 6.94, 5.55], [12.272, 7.748, 4.937], [8.611, 8.555, 7.025], [8.806, 10.602, 8.121], [13.643, 10.84, 11.646], [14.079, 5.854, 1.174], [0.324, 11.137, 4.952], [4.614, 2.624, 11.152], [8.102, 12.186, 6.513], [7.05, 4.086, 8.766], [8.607, 1.422, 3.326], [2.063, 13.876, 3.326], [13.886, 13.982, 3.27], [1.902, 8.417, 9.534], [10.473, 8.665, 10.894], [2.363, 12.311, 13.604], [1.425, 1.674, 5.981], [5.585, 9.994, 0.17], [4.963, 11.603, 10.584], [2.388, 10.088, 2.56], [7.07, 5.861, 4.57], [1.154, 3.089, 2.49]]}}, "structure_relaxed_by_dft": {"cubic_cell_side_angstrom": 14.278, "positions_angstrom": {"Ge": [[6.248, 12.299, 0.641], [12.657, 11.442, 6.342], [5.202, 7.262, 4.201], [12.42, 6.085, 6.577], [0.608, 3.618, 7.085], [2.861, 12.229, 1.686], [6.641, 13.726, 7.576], [13.528, 0.728, 5.442], [12.121, 12.378, 0.493], [13.869, 7.329, 13.65], [7.985, 5.462, 13.955], [3.472, 2.874, 13.226], [11.382, 1.306, 13.944], [0.681, 10.642, 13.682], [9.456, 3.266, 2.022], [3.931, 11.777, 8.395], [3.866, 5.495, 7.275], [4.629, 9.317, 2.171], [8.553, 6.728, 2.904], [10.144, 3.954, 11.837], [0.893, 10.041, 8.124], [7.946, 1.933, 8.356], [3.011, 1.674, 2.261], [4.178, 8.63, 8.964], [9.186, 14.02, 1.757], [1.423, 4.279, 0.477], [11.39, 2.932, 7.144], [10.245, 8.904, 5.265], [11.771, 9.8, 12.611], [11.838, 6.733, 10.487], [6.675, 3.862, 11.138]], "S": [[5.834, 9.415, 4.057], [8.368, 2.586, 11.788], [7.737, 7.299, 0.89], [4.247, 7.11, 2.184], [3.589, 4.794, 0.092], [9.386, 8.771, 3.197], [3.987, 1.137, 0.309], [14.147, 5.063, 5.555], [13.74, 11.042, 1.257], [5.176, 6.626, 8.72], [8.034, 12.162, 2.046], [13.115, 14.157, 13.865], [4.47, 9.969, 7.215], [4.854, 12.923, 2.359], [4.018, 4.044, 4.399], [1.483, 8.551, 13.637], [11.923, 2.24, 5.075], [4.963, 3.8, 6.297], [12.043, 8.365, 0.019], [10.506, 4.928, 6.659], [10.169, 5.408, 13.511], [6.625, 5.83, 12.193], [10.321, 5.157, 9.981], [7.208, 0.229, 9.61], [10.515, 11.4, 13.516], [5.512, 9.433, 10.571], [10.169, 5.163, 3.004], [1.14, 9.371, 6.01], [7.167, 1.28, 6.37], [9.374, 0.332, 13.893], [10.753, 11.081, 5.21], [4.448, 13.603, 7.25], [13.571, 6.108, 11.791], [10.157, 1.669, 8.506], [4.779, 2.374, 3.472], [11.551, 2.739, 1.358]], "Se": [[2.132, 4.602, 8.608], [1.123, 2.934, 12.814], [6.391, 13.502, 13.059], [12.628, 13.652, 7.163], [11.218, 13.059, 2.589], [12.779, 10.202, 8.339], [1.61, 12.241, 8.553], [11.877, 2.368, 11.892], [13.336, 6.744, 8.646], [7.411, 3.525, 0.867], [13.237, 2.909, 8.62], [3.222, 6.937, 5.538], [12.293, 7.768, 4.959], [8.583, 8.572, 7.0], [8.859, 10.589, 8.148], [13.697, 10.835, 11.681], [14.136, 5.862, 1.192], [0.331, 11.149, 4.999], [4.624, 2.646, 11.162], [8.231, 12.258, 6.605], [7.028, 4.098, 8.784], [8.609, 1.429, 3.314], [2.078, 13.889, 3.334], [13.879, 13.988, 3.27], [1.893, 8.448, 9.593], [10.518, 8.685, 10.932], [2.356, 12.343, 13.65], [1.403, 1.659, 5.994], [5.588, 10.039, 0.159], [4.98, 11.599, 10.552], [2.411, 10.121, 2.579], [7.097, 5.887, 4.589], [1.162, 3.08, 2.506]]}}, "run_times": ["melt and quench on a learned NEP in LAMMPS, and an anneal on PET-MAD-S 1.6, 6 runs (100 atoms): 1,462 to 1,557 s each on 4 vCPUs (AMD EPYC).", "r²SCAN+rVV10 relaxation in VASP, 6 runs (100 atoms): 245 to 1,588 s each on 16 vCPUs (AMD EPYC, Intel Xeon).", "r²SCAN response to a field in VASP, 4 runs (100 atoms): 1,037 to 2,766 s each on 16 vCPUs (AMD EPYC, Intel Xeon).", "r²SCAN+rVV10 force constants in VASP, 3 runs (100 atoms): 612 to 653 s each on 16 vCPUs (AMD EPYC, Intel Xeon).", "r²SCAN+rVV10 elastic constants in VASP, 6 runs (100 atoms): 844 to 1,709 s each on 16 vCPUs (AMD EPYC, Intel Xeon).", "HSE06 levels in VASP, 4 runs (100 atoms): 148 to 227 s each on 16 vCPUs (AMD EPYC, Intel Xeon).", "r²SCAN optical spectrum in VASP, 4 runs (100 atoms): 625 to 1,008 s each on 16 vCPUs (AMD EPYC, Intel Xeon)."]}